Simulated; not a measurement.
{"formula": "HgGaAlTe4", "space_group": "I-4", "property": "effective masses", "method": {"name": "r²SCAN+rVV10 without spin–orbit coupling or phonons, as the bare bands' conductivity masses, averaged over each edge's carriers at 300 K", "program": "The DFT code and BoltzTraP2 26.3.1", "known_error": "In our tests against HSE06 with spin–orbit coupling, r²SCAN's mean masses were 8% off for the electrons of 12 semiconductors and 13% off for the holes of nine, which were mostly too light."}, "notes": ["A carrier's mass is the harmonic mean over directions.", "The distance to the next band is the least at one k-point, among the states within 0.1 eV of the edge.", "Spin–orbit coupling on its heavy atoms can change the masses markedly.", "Spin–orbit coupling splits a degenerate valence top, and can make the holes' density-of-states mass lighter.", "The remaining notes are on the crystal's structure and ground state.", "The gap in r²SCAN+rVV10 is typically 20 to 30% too narrow, by our tests.", "With spin–orbit coupling a gap in r²SCAN+rVV10 is usually too narrow, so it needn't be nearer the real one than the gap without."], "structure": {"cell": {"a": 6.158, "c": 11.827}, "sites": [["Hg", "2a", 0, 0, 0], ["Ga", "2c", 0, 0.5, 0.25], ["Al", "2b", 0, 0, 0.5], ["Te", "8g", 0.2237, 0.2477, 0.6384]], "relaxed_in": "r²SCAN+rVV10", "starting_structure": "a calculated one from the Open Quantum Materials Database"}, "values": {"electron_mass_mₑ": 0.3, "electron_masses_by_direction_mₑ": {"in the ab plane": 0.24, "along c": 0.6}, "electron_density_of_states_mass_mₑ": 0.53, "effective_density_of_conduction_states_at_300_K_per_cm3": 9.6e+18, "conduction_bottom_at": "Γ", "distance_to_the_next_conduction_band_eV": 0.14, "hole_mass_mₑ": 0.61, "hole_masses_by_direction_mₑ": {"in the ab plane": 0.61, "along c": 0.62}, "hole_density_of_states_mass_mₑ": 1.3, "effective_density_of_valence_states_at_300_K_per_cm3": 3.8e+19, "valence_top_at": "Γ", "distance_to_the_next_valence_band_eV": 0.0}, "ground_state": {"method": "r²SCAN+rVV10", "program": "dft", "energy_above_hull_meV_per_atom": 2, "magnetic_order": "none"}, "notes_on_the_results": {"notes": ["Two bands meet at the valence top, to within 5 meV."]}, "run_times": {"this_property": ["r²SCAN+rVV10 single point with band energies (7 atoms, 4×4×4 k-mesh, bands at 39 k-points): 22 s on 4 vCPUs (Intel Xeon).", "r²SCAN+rVV10 single point with band energies, 5 runs (7 atoms, 4×4×4 k-mesh): from 10 s (bands at 267 k-points) to 38 s (bands at 320 k-points) on 16 vCPUs, summing to 1.7 min.", "BoltzTraP2, band interpolation and Boltzmann transport (7 atoms, 5 bands, 787 irreducible k-points): 24 s on 4 vCPUs (AMD EPYC).", "Together these used 30 vCPU-minutes."]}}